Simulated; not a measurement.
{"formula": "Cs3LaPu2Te6", "space_group": "C2/m", "property": "effective masses", "method": {"name": "r²SCAN+rVV10 without spin–orbit coupling or phonons, as the bare bands' conductivity masses, averaged over each edge's carriers at 300 K", "program": "The DFT code and BoltzTraP2 26.3.1"}, "notes": ["A carrier's mass is the harmonic mean over directions.", "The distance to the next band is the least at one k-point, among the states within 0.1 eV of the edge.", "The moments are held in their order, which a real crystal may have lost at 300 K. Another order, even of nearly the same energy, can halve or double a heavy mass.", "Values are capped at 50 mₑ. A heavier mass is only rough, and the interpolation's noise can make it far too light.", "The magnetic cell is 4 times as large as the crystal's primitive cell. That folds the bands, so the next band can be the same one, brought from another wavevector.", "In reality an actinide's 5f bands are much changed by spin–orbit coupling and by correlation, which are left out, so the figures for any edge that is made of them are only a rough guide.", "The remaining notes are on the crystal's structure and ground state.", "A partly filled 5f shell has several states in r²SCAN, and a calculation can end in one that is up to 0.1 eV per atom above the lowest, with another gap and another ranking of the magnetic orders.", "With moments on an open 5f shell, the gap in r²SCAN+rVV10 was typically one to two thirds of HSE06's in our tests, both without spin–orbit coupling, which may narrow them.", "With spin–orbit coupling a gap in r²SCAN+rVV10 is usually too narrow, so it needn't be nearer the real one than the gap without.", "r²SCAN+rVV10 can choose the wrong magnetic order, or give one to a crystal that really has none."], "caution": "Some of these results are doubtful; see the notes after them.", "structure": {"cell": {"a": 8.077, "b": 13.983, "c": 9.222, "beta": 106.92}, "sites": [["Cs", "2a", 0, 0, 0], ["Cs", "4g", 0, 0.3355, 0], ["La", "2d", 0, 0.5, 0.5], ["Pu", "4h", 0, 0.1668, 0.5], ["Te", "4i", 0.2252, 0, 0.6941], ["Te", "8j", 0.235, 0.3302, 0.6953]], "relaxed_in": "r²SCAN+rVV10", "starting_structure": "a calculated one from the Alexandria database"}, "values": {"electron_mass_mₑ": 28, "electron_masses_by_direction_mₑ": {"along a": 16, "along b": 24, "normal to the ab plane": "over 50"}, "electron_density_of_states_mass_mₑ": 15, "effective_density_of_conduction_states_at_300_K_per_cm3": 1.5e+21, "distance_to_the_next_conduction_band_of_its_spin_eV": 0.0, "hole_mass_mₑ": "over 50", "hole_masses_by_direction_mₑ": {"along b": "over 50", "along a": "over 50", "normal to the ab plane": "over 50"}, "hole_density_of_states_mass_mₑ": 14, "effective_density_of_valence_states_at_300_K_per_cm3": 1.3e+21, "distance_to_the_next_valence_band_of_its_spin_eV": 0.0}, "ground_state": {"method": "r²SCAN+rVV10", "program": "dft", "energy_above_hull_meV_per_atom": 0, "magnetic_order": "antiferromagnetic"}, "notes_on_the_results": {"notes": ["Electrons: 16.3 mₑ along a, 23.5 along b and 360 normal to the ab plane, with a harmonic mean of 28.1. Their density-of-states mass, with all bands and valleys, is 15.3 mₑ. At the edge's own wavevector, the next band of its spin lies 0.01 eV higher. Among the states within 0.1 eV of the edge, that vertical distance falls to zero.", "Holes: 64 mₑ along b, 140 along a and 3800 normal to the ab plane, with a harmonic mean of 130. Their density-of-states mass, with all bands and valleys, is 14.1 mₑ. At the edge's own wavevector, the next band of its spin lies 0.01 eV lower. Among the states within 0.1 eV of the edge, that vertical distance falls to zero.", "The gap of these bands, 0.92 eV, is well under HSE06's, 2.12, so their edges may be other states than the real ones, or have other shapes.", "The remaining notes are on the crystal's structure and ground state.", "The ground state's moments on plutonium are the spins alone, without the orbital moments that spin–orbit coupling brings. The real moments on plutonium, and their order, may be quite different, or they may vanish.", "The ground state's band edges weren't searched for again with spin–orbit coupling, so its gap with that may be too wide."], "on_the_method": {"known_error": "We have no test on magnets or on bands as narrow as its electrons' and holes', whose masses depend strongly on the functional, and whose real carriers often hop as small polarons."}}, "run_times": {"this_property": ["r²SCAN+rVV10 single point with band energies, 7 runs (48 atoms, 36 k-points, spin-polarised): from 20 min (bands at 5 k-points) to 56 min (bands at 160 k-points) on 16 vCPUs, summing to 4.7 h.", "BoltzTraP2, band interpolation and Boltzmann transport (48 atoms, 46 bands, 73 irreducible k-points): 5 s on 4 vCPUs (Intel Xeon).", "Together these used 75 vCPU-hours."]}}